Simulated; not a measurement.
{"material": "amorphous SiO₂/largely crystalline HfO₂ with an oxide layer of 50% Nb and 50% Y", "family": "dipole layers between amorphous silica and largely crystalline hafnia", "design": {"dopant": "Nb", "codopant": "Y", "share": 50}, "added_cations_1e14_per_cm2": {"Nb": 3.63, "Y": 3.63}, "method": "Learned potentials made this structure. NEP89 quenched the two films, and PET-MAD relaxed them, and then, with every mass set to 25 u, melted the middle of the stack at 5000 K, held it at 3200 K for 4.5 ps, cooled it to 1400 K in 9 ps and then to 100 K, and relaxed it. r²SCAN at 500 eV (PAW, Γ point, dipole correction) then relaxed it for up to 12 steps, towards 0.12 eV/Å. Atoms tagged 0 stayed where the potentials put them, and those tagged 2 moved as one body. The undoped stacks' and crystalline oxides' values were calculated beforehand in the DFT code, with the same PAW files. A threshold shift is the vacuum step of a blank, which is the same stack with a layer of HfO₂, less this stack's.", "check_against_measurements": "This method missed its check: for six elements, differences between mean shifts were 0.32 V off, where 0.25 was allowed and predicting no change gives 0.44. That supports a large change's direction, and not its size. The other quantities are unchecked. No measured shift was compared for Nb. Measured with Y alone, in other stacks: −0.14 V for 0.1 nm of its oxide, and −0.22 V for 0.7 nm (Zheng et al., IEEE Transactions on Electron Devices, 2022).", "limits": "There is no silicon channel, gate metal or fixed charge, and the layer was put at the interface by hand. The potentials have no explicit long-range electrostatics. PET-MAD's energies favour large dipoles more than r²SCAN's do, so it probably exaggerates differences between layers. The slab's free faces can set its gap. The melt's height is fixed by an assumed volume for each oxide, which the added thickness mostly repeats.", "note": "This is one small glass. Its step scatters from glass to glass by 0.6 to 1.2 V, depending on the layer, so only the mean of many is a prediction. A state's shares are as the DFT code divides it among the atoms, and another division would give other shares.", "zero_of_the_shifts": "The blank only adds HfO₂ to HfO₂, which should shift nothing, yet its vacuum step lies 0.26 ± 0.05 V from that of the stack with no layer, for an unknown cause. So the zero of these shifts is unsure by about that much, and those from the blank were mostly more negative than the measured ones. This layer's mean shift is negative from the blank and positive from the stack with no layer, so the calculation doesn't show which way it moves a threshold.", "threshold_shift_of_all_cells_V": {"mean": -0.158, "standard_error": 0.061, "cells": 126, "mean_from_the_stack_with_no_layer": 0.104}, "r2SCAN": {"vacuum_step_hafnia_less_silica_eV": -0.939, "slab_gap_eV": 3.336, "highest_filled_state_shares": {"Si": 0.0, "O": 0.95, "Hf": 0.05, "Nb": 0.0, "Y": 0.0}, "lowest_empty_state_shares": {"Si": 0.0, "O": 0.33, "Hf": 0.07, "Nb": 0.58, "Y": 0.02}, "threshold_shift_V": -0.589, "largest_force_left_eV_per_angstrom": 0.044, "dopants": {"Nb": {"effective_coordination_number": 5.17, "oxygen_bond_angstrom": 1.944, "share_of_its_oxygens_on_Si": 0.1, "share_of_its_oxygens_on_Hf": 0.75}, "Y": {"effective_coordination_number": 5.23, "oxygen_bond_angstrom": 2.265, "share_of_its_oxygens_on_Si": 0.35, "share_of_its_oxygens_on_Hf": 0.53}}, "Si_O_Si_bridges": 43, "oxygens_on_one_Si": 10, "O_O_bonds": 0}, "structure_from_the_learned_potentials": {"cell_angstrom": [10.5, 10.5, 29.0], "elements": "Si O O O O O O O O O Si O Si O O Si Si Si O O O O Si O O O O O Si O O Si O O O Si Si O O O O O O O O Si O Si O O Si Si Si O Si Si Si Si O O Si O O Si O O O Si O O Si O O O Hf Hf Hf O O Hf Hf O O O O Hf O O O Hf O O Hf O O O Hf O O Hf Hf Hf O Hf O O O O Hf O Hf O O O Hf Hf O O O O Hf O Hf O Hf O O O O Hf O O O O O O O Hf O O O O Hf Hf Nb O O O O O O Nb Nb Y Y Y O O O Y O Nb O O O O O O", "tags": "101111111000101100001001001001001111110001001000101111111000110011000111211211111111222211121212121221211221222221112122212122121222112111211222111111111111111111111111", "positions_angstrom": [[3.77, 6.166, 12.218], [1.604, 3.578, 8.492], [9.004, 1.543, 9.623], [0.499, 2.834, 10.748], [6.28, 1.439, 14.448], [7.958, 9.653, 9.624], [7.312, 0.123, 12.057], [4.64, 5.808, 10.865], [5.39, 10.048, 10.584], [5.848, 6.997, 8.855], [1.526, 3.075, 6.959], [8.261, 9.441, 5.228], [10.354, 1.362, 10.508], [1.726, 1.472, 6.894], [8.542, 6.17, 12.416], [9.18, 5.972, 13.919], [8.939, 3.014, 5.874], [4.393, 4.19, 6.901], [9.164, 0.213, 7.351], [5.529, 4.785, 5.843], [3.634, 1.382, 10.069], [5.599, 0.946, 6.056], [9.341, 0.075, 5.733], [9.268, 8.612, 11.877], [7.541, 5.536, 7.412], [2.897, 3.779, 6.295], [5.157, 3.969, 14.522], [0.413, 10.182, 5.471], [8.28, 0.438, 8.671], [0.754, 9.05, 13.477], [4.138, 5.215, 8.134], [7.196, 8.347, 5.86], [8.919, 7.302, 14.894], [6.859, 8.055, 11.403], [0.753, 0.374, 9.615], [10.013, 9.771, 12.806], [1.439, 9.463, 9.318], [5.56, 2.462, 11.342], [1.435, 9.415, 7.711], [3.192, 10.084, 5.823], [8.231, 4.339, 5.171], [10.217, 0.606, 11.904], [5.116, 2.912, 7.597], [6.744, 0.899, 8.386], [8.346, 6.825, 9.731], [7.1, 5.345, 5.853], [7.702, 2.66, 6.898], [7.386, 6.855, 8.356], [2.904, 9.491, 9.99], [7.171, 6.848, 5.172], [1.5, 3.898, 10.046], [4.467, 6.264, 9.305], [3.972, 2.563, 11.155], [7.957, 1.892, 16.231], [4.151, 10.412, 9.607], [8.338, 7.359, 11.319], [6.938, 9.584, 10.889], [1.708, 10.411, 6.455], [7.702, 8.119, 7.389], [9.097, 1.572, 5.082], [3.707, 3.635, 13.948], [3.64, 2.324, 12.828], [4.488, 10.1, 8.052], [6.295, 1.896, 7.195], [0.779, 8.1, 9.919], [9.355, 0.106, 14.127], [5.653, 8.899, 5.878], [4.717, 10.113, 6.443], [10.487, 3.394, 6.385], [2.995, 3.741, 10.665], [1.795, 6.888, 10.302], [3.041, 7.036, 9.259], [4.681, 5.944, 23.918], [1.143, 5.859, 20.115], [2.549, 7.674, 19.818], [6.12, 9.447, 22.391], [10.371, 6.026, 18.474], [4.677, 7.064, 13.186], [0.497, 5.972, 16.588], [5.054, 9.419, 18.533], [10.479, 9.51, 18.586], [2.632, 3.334, 15.15], [6.632, 4.817, 17.953], [6.516, 7.699, 18.183], [2.239, 5.946, 23.866], [0.869, 2.446, 22.386], [9.932, 9.445, 23.917], [5.005, 0.696, 22.1], [8.924, 9.434, 19.943], [5.654, 0.923, 12.723], [9.231, 0.689, 18.15], [10.254, 7.696, 22.103], [2.633, 0.648, 19.823], [5.006, 7.694, 22.104], [5.229, 9.64, 16.277], [10.255, 4.196, 22.102], [7.715, 0.796, 19.788], [2.239, 2.446, 23.859], [3.766, 0.401, 18.084], [8.785, 4.194, 23.495], [6.122, 2.445, 22.396], [7.75, 4.17, 19.691], [9.932, 5.945, 23.917], [7.796, 7.75, 19.812], [8.653, 4.654, 14.741], [5.005, 4.194, 22.103], [2.281, 0.693, 21.904], [3.721, 5.914, 20.138], [0.87, 5.946, 22.391], [2.239, 9.449, 23.864], [3.533, 4.193, 23.492], [7.49, 2.448, 23.873], [7.533, 4.191, 21.91], [3.542, 2.458, 19.594], [10.432, 2.421, 18.564], [7.71, 7.92, 16.388], [7.533, 0.701, 21.911], [9.356, 4.205, 18.173], [7.532, 7.695, 21.91], [4.68, 9.444, 23.915], [3.533, 0.694, 23.489], [6.507, 2.491, 20.228], [6.119, 5.944, 22.393], [1.222, 0.737, 18.407], [3.534, 7.694, 23.493], [7.49, 9.449, 23.864], [6.355, 9.396, 20.244], [2.283, 4.197, 21.905], [1.175, 9.449, 20.285], [8.784, 7.695, 23.494], [9.933, 2.444, 23.914], [10.254, 0.695, 22.099], [5.391, 2.339, 16.743], [9.086, 7.67, 18.003], [4.68, 2.443, 23.918], [4.034, 7.555, 18.268], [8.938, 2.463, 19.948], [2.555, 4.167, 19.793], [7.49, 5.946, 23.866], [6.105, 7.21, 15.49], [8.834, 5.985, 19.95], [2.282, 7.695, 21.909], [0.87, 9.446, 22.39], [8.785, 0.695, 23.494], [4.688, 8.275, 14.642], [6.303, 5.934, 20.227], [3.213, 4.898, 13.057], [1.161, 7.798, 18.374], [4.751, 9.815, 13.55], [6.529, 0.381, 18.212], [3.695, 9.365, 20.078], [5.09, 5.945, 18.669], [9.464, 0.611, 15.913], [3.329, 2.488, 17.253], [6.824, 3.872, 15.811], [0.53, 4.192, 15.492], [2.443, 6.996, 11.779], [3.972, 4.584, 18.056], [1.495, 3.755, 18.037], [0.867, 7.778, 15.179], [7.812, 9.837, 16.107], [6.278, 0.764, 16.254], [0.005, 9.568, 16.457], [3.058, 7.965, 15.326], [1.043, 5.443, 10.211], [0.087, 2.108, 16.265], [0.296, 5.831, 13.931], [1.091, 2.543, 20.292]]}, "structure_after_r2SCAN": {"cell_angstrom": [10.5, 10.5, 29.0], "elements": "Si O O O O O O O O O Si O Si O O Si Si Si O O O O Si O O O O O Si O O Si O O O Si Si O O O O O O O O Si O Si O O Si Si Si O Si Si Si Si O O Si O O Si O O O Si O O Si O O O Hf Hf Hf O O Hf Hf O O O O Hf O O O Hf O O Hf O O O Hf O O Hf Hf Hf O Hf O O O O Hf O Hf O O O Hf Hf O O O O Hf O Hf O Hf O O O O Hf O O O O O O O Hf O O O O Hf Hf Nb O O O O O O Nb Nb Y Y Y O O O Y O Nb O O O O O O", "tags": "101111111000101100001001001001001111110001001000101111111000110011000111211211111111222211121212121221211221222221112122212122121222112111211222111111111111111111111111", "positions_angstrom": [[3.769, 6.162, 12.175], [1.604, 3.578, 8.492], [9.003, 1.552, 9.611], [0.49, 2.861, 10.749], [6.308, 1.449, 14.35], [7.968, 9.645, 9.605], [7.318, 0.124, 12.013], [4.627, 5.789, 10.827], [5.39, 10.035, 10.563], [5.848, 6.997, 8.855], [1.526, 3.075, 6.959], [8.261, 9.441, 5.228], [10.365, 1.384, 10.477], [1.726, 1.472, 6.894], [8.542, 6.13, 12.336], [9.198, 5.932, 13.824], [8.939, 3.014, 5.874], [4.393, 4.19, 6.901], [9.164, 0.213, 7.351], [5.529, 4.785, 5.843], [3.654, 1.396, 10.005], [5.599, 0.946, 6.056], [9.341, 0.075, 5.733], [9.269, 8.594, 11.831], [7.541, 5.536, 7.412], [2.897, 3.779, 6.295], [5.17, 3.941, 14.371], [0.413, 10.182, 5.471], [8.28, 0.438, 8.671], [0.78, 9.041, 13.401], [4.138, 5.215, 8.134], [7.196, 8.347, 5.86], [8.927, 7.265, 14.782], [6.867, 8.045, 11.375], [0.78, 0.426, 9.566], [10.031, 9.748, 12.742], [1.439, 9.491, 9.315], [5.571, 2.506, 11.269], [1.435, 9.415, 7.711], [3.192, 10.084, 5.823], [8.231, 4.339, 5.171], [10.248, 0.584, 11.846], [5.116, 2.912, 7.597], [6.744, 0.899, 8.386], [8.36, 6.822, 9.698], [7.1, 5.345, 5.853], [7.702, 2.66, 6.898], [7.386, 6.855, 8.356], [2.896, 9.512, 10.007], [7.171, 6.848, 5.172], [1.49, 3.921, 10.037], [4.461, 6.275, 9.284], [3.985, 2.582, 11.077], [7.951, 1.868, 16.139], [4.15, 10.411, 9.596], [8.341, 7.346, 11.281], [6.941, 9.572, 10.862], [1.708, 10.411, 6.455], [7.702, 8.119, 7.389], [9.097, 1.572, 5.082], [3.707, 3.614, 13.845], [3.632, 2.312, 12.732], [4.488, 10.1, 8.052], [6.295, 1.896, 7.195], [0.779, 8.13, 9.914], [9.328, 0.074, 14.028], [5.653, 8.899, 5.878], [4.717, 10.113, 6.443], [10.487, 3.394, 6.385], [2.992, 3.754, 10.62], [1.797, 6.914, 10.277], [3.042, 7.063, 9.231], [4.683, 5.918, 23.759], [1.147, 5.835, 19.96], [2.554, 7.645, 19.663], [6.122, 9.421, 22.233], [10.36, 6.01, 18.339], [4.705, 7.052, 13.11], [0.475, 5.943, 16.46], [5.053, 9.385, 18.402], [10.481, 9.482, 18.448], [2.646, 3.286, 15.041], [6.642, 4.803, 17.798], [6.517, 7.678, 18.036], [2.241, 5.92, 23.708], [0.871, 2.42, 22.228], [9.934, 9.42, 23.759], [5.007, 0.671, 21.942], [8.93, 9.406, 19.803], [5.655, 0.941, 12.641], [9.232, 0.662, 18.012], [10.256, 7.67, 21.945], [2.636, 0.62, 19.671], [5.008, 7.669, 21.946], [5.219, 9.622, 16.157], [10.257, 4.171, 21.943], [7.725, 0.778, 19.645], [2.241, 2.42, 23.701], [3.783, 0.38, 17.944], [8.787, 4.168, 23.336], [6.124, 2.42, 22.238], [7.752, 4.147, 19.536], [9.934, 5.919, 23.759], [7.796, 7.731, 19.667], [8.682, 4.61, 14.634], [5.007, 4.168, 21.945], [2.283, 0.667, 21.746], [3.728, 5.883, 19.988], [0.872, 5.92, 22.233], [2.241, 9.423, 23.706], [3.535, 4.167, 23.334], [7.492, 2.422, 23.715], [7.535, 4.165, 21.752], [3.538, 2.438, 19.449], [10.435, 2.402, 18.416], [7.717, 7.898, 16.259], [7.535, 0.675, 21.752], [9.354, 4.185, 18.036], [7.534, 7.669, 21.751], [4.682, 9.419, 23.757], [3.535, 0.668, 23.331], [6.509, 2.47, 20.06], [6.121, 5.918, 22.235], [1.232, 0.714, 18.25], [3.536, 7.668, 23.335], [7.492, 9.423, 23.706], [6.359, 9.366, 20.093], [2.285, 4.171, 21.747], [1.183, 9.425, 20.127], [8.786, 7.669, 23.335], [9.935, 2.418, 23.756], [10.256, 0.669, 21.941], [5.379, 2.324, 16.609], [9.09, 7.655, 17.868], [4.682, 2.417, 23.76], [4.028, 7.535, 18.123], [8.942, 2.437, 19.797], [2.556, 4.145, 19.636], [7.492, 5.921, 23.708], [6.104, 7.214, 15.369], [8.829, 5.965, 19.81], [2.284, 7.669, 21.751], [0.872, 9.42, 22.231], [8.787, 0.669, 23.336], [4.686, 8.284, 14.547], [6.294, 5.9, 20.069], [3.189, 4.899, 13.003], [1.166, 7.772, 18.221], [4.75, 9.831, 13.457], [6.531, 0.36, 18.081], [3.697, 9.338, 19.936], [5.086, 5.918, 18.51], [9.451, 0.587, 15.81], [3.316, 2.444, 17.116], [6.837, 3.829, 15.659], [0.553, 4.164, 15.367], [2.451, 7.011, 11.748], [3.969, 4.571, 17.886], [1.497, 3.732, 17.873], [0.879, 7.744, 15.089], [7.798, 9.809, 15.987], [6.267, 0.746, 16.152], [0.005, 9.546, 16.326], [3.057, 7.947, 15.214], [1.042, 5.47, 10.182], [0.077, 2.082, 16.121], [0.314, 5.803, 13.813], [1.089, 2.529, 20.132]]}, "run_times": ["melt and quench of 2 cells with the learned potential PET-MAD, 64 runs (168 atoms): 2,430 to 6,181 s each on 4 vCPUs (AMD EPYC, Intel Xeon).", "r²SCAN relaxation, 128 runs (168 atoms): 105 to 1,023 s each on 16 vCPUs (AMD EPYC, Intel Xeon).", "HSE06 single point, 4 runs (168 atoms): 433 to 1,474 s each on 16 vCPUs (AMD EPYC, Intel Xeon)."]}